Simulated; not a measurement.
{"series": "The ions of Ni(CO)ₙ(PF3), in the gas", "what_changes": "the number of CO ligands, n", "about": "These values are gathered from the members' own records, and the series may have further members that aren't given here. A pair of members is compared in the methods that have both. The methods disagree on it if two put it in opposite orders, each by more than any stated margin, and it's otherwise too close to tell if one is within that margin. Signs are counted likewise. A percentage is null where the mean size is within the margin. Agreement between methods doesn't show that they're right.", "quantities": [{"quantity": "the vertical ionisation energy, in eV", "methods_and_checks": ["Single points in PySCF, in a triple-zeta basis with diffuse functions (quadruple zeta for CCSD(T)), on ωB97X-D3(BJ) structures, with a shared spin–orbit shift and, unless the value is vertical, zero-point energy. A member may never have been made. The check that follows covers only the members that are marked as within it. On 24 measured vertical ionisation energies of transition metals' compounds (d⁰ and d¹⁰ halides and oxides, metallocenes and two carbonyls), ωB97M-V is off by a mean of 0.22 eV (2.3%), which passes the limit of 5% that was set beforehand, as do its trends."], "members": [{"member": "Ni(PF3)", "note": "ωB97M-V is 0.52 eV from CCSD(T) for this value, so the main value is unsure. CCSD(T) is unsure, since its triples move it by 0.81 eV for this value. Its own record has more doubts.", "ωB97M-V": 7.67, "PBE0-D3(BJ)": 7.68, "r²SCAN-D4": 8.09, "B2GP-PLYP-D3(BJ)": 8.99, "CCSD(T)": 8.19}, {"member": "Ni(CO)(PF3)", "note": "ωB97M-V is 0.52 eV from CCSD(T) for this value, so the main value is unsure. CCSD(T) is unsure, since its triples move it by 0.92 eV for this value. Its own record has more doubts.", "ωB97M-V": 7.88, "PBE0-D3(BJ)": 7.96, "r²SCAN-D4": 8.45, "B2GP-PLYP-D3(BJ)": 9.38, "CCSD(T)": 8.4}, {"member": "Ni(CO)2(PF3)", "note": "The double hybrid lies 1.07 eV outside the other functionals' range for this value. Either side may be wrong, as where one determinant describes a species badly.", "ωB97M-V": 8.36, "PBE0-D3(BJ)": 8.47, "r²SCAN-D4": 8.98, "B2GP-PLYP-D3(BJ)": 10.05}, {"member": "Ni(CO)3(PF3)", "note": "The double hybrid lies 1.59 eV outside the other functionals' range for this value. Either side may be wrong, as where one determinant describes a species badly.", "ωB97M-V": 8.64, "PBE0-D3(BJ)": 8.74, "r²SCAN-D4": 9.11, "B2GP-PLYP-D3(BJ)": 10.7}], "agreement": {"margin": 0.05, "all methods": {"on_each_member's_sign": {"agree": 4, "disagree": 0}, "on_each_pair's_order": {"agree": 6, "disagree": 0}}, "PBE0-D3(BJ) against ωB97M-V": {"on_each_member's_sign": {"agree": 4, "disagree": 0}, "on_each_pair's_order": {"agree": 6, "disagree": 0}, "mean_difference": 0.075, "mean_absolute_difference_as_percent_of_the_mean_size": 0.9, "mean_absolute_difference_in_changes_between_members_as_percent_of_their_mean_size": 9.4}, "r²SCAN-D4 against ωB97M-V": {"on_each_member's_sign": {"agree": 4, "disagree": 0}, "on_each_pair's_order": {"agree": 6, "disagree": 0}, "mean_difference": 0.52, "mean_absolute_difference_as_percent_of_the_mean_size": 6.4, "mean_absolute_difference_in_changes_between_members_as_percent_of_their_mean_size": 20.6}, "B2GP-PLYP-D3(BJ) against ωB97M-V": {"on_each_member's_sign": {"agree": 4, "disagree": 0}, "on_each_pair's_order": {"agree": 6, "disagree": 0}, "mean_difference": 1.64, "mean_absolute_difference_as_percent_of_the_mean_size": 20.2, "mean_absolute_difference_in_changes_between_members_as_percent_of_their_mean_size": 71.1}, "CCSD(T) against ωB97M-V": {"on_each_member's_sign": {"agree": 2, "disagree": 0}, "on_each_pair's_order": {"agree": 1, "disagree": 0}, "mean_difference": 0.52, "mean_absolute_difference_as_percent_of_the_mean_size": 6.7, "mean_absolute_difference_in_changes_between_members_as_percent_of_their_mean_size": 0.0}}}, {"quantity": "the adiabatic ionisation energy, in eV", "methods_and_checks": ["Single points in PySCF, in a triple-zeta basis with diffuse functions (quadruple zeta for CCSD(T)), on ωB97X-D3(BJ) structures, with a shared spin–orbit shift and, unless the value is vertical, zero-point energy. A member may never have been made. Each ion has the lowest form that any start reached. Other isomers weren't searched for, and may lie lower. The check that follows covers only the members that are marked as within it. On 23 measured adiabatic ionisation energies of transition metals' compounds (small oxides, carbonyls, Cp compounds and three monofluorides), ωB97M-V is off by a mean of 0.22 eV (2.9%), which passes the limit of 5% that was set beforehand, as do its trends."], "members": [{"member": "Ni(PF3)", "note": "ωB97M-V is 0.61 eV from CCSD(T) for this value, so the main value is unsure. CCSD(T) is unsure, since its triples move it by 0.96 eV for this value. Its own record has more doubts.", "ωB97M-V": 7.02, "PBE0-D3(BJ)": 7.06, "r²SCAN-D4": 7.68, "B2GP-PLYP-D3(BJ)": 8.35, "CCSD(T)": 7.63}, {"member": "Ni(CO)(PF3)", "note": "ωB97M-V is 0.58 eV from CCSD(T) for this value, so the main value is unsure. CCSD(T) is unsure, since its triples move it by 1.11 eV for this value. Its own record has more doubts.", "ωB97M-V": 7.19, "PBE0-D3(BJ)": 7.34, "r²SCAN-D4": 8.07, "B2GP-PLYP-D3(BJ)": 8.81, "CCSD(T)": 7.77}, {"member": "Ni(CO)2(PF3)", "note": "The double hybrid lies 1.02 eV outside the other functionals' range for this value. Either side may be wrong, as where one determinant describes a species badly.", "ωB97M-V": 7.64, "PBE0-D3(BJ)": 7.81, "r²SCAN-D4": 8.47, "B2GP-PLYP-D3(BJ)": 9.49}, {"member": "Ni(CO)3(PF3)", "note": "The double hybrid lies 1.45 eV outside the other functionals' range for this value. Either side may be wrong, as where one determinant describes a species badly.", "ωB97M-V": 7.92, "PBE0-D3(BJ)": 8.13, "r²SCAN-D4": 8.77, "B2GP-PLYP-D3(BJ)": 10.22}], "agreement": {"margin": 0.05, "all methods": {"on_each_member's_sign": {"agree": 4, "disagree": 0}, "on_each_pair's_order": {"agree": 6, "disagree": 0}}, "PBE0-D3(BJ) against ωB97M-V": {"on_each_member's_sign": {"agree": 4, "disagree": 0}, "on_each_pair's_order": {"agree": 6, "disagree": 0}, "mean_difference": 0.143, "mean_absolute_difference_as_percent_of_the_mean_size": 1.9, "mean_absolute_difference_in_changes_between_members_as_percent_of_their_mean_size": 16.8}, "r²SCAN-D4 against ωB97M-V": {"on_each_member's_sign": {"agree": 4, "disagree": 0}, "on_each_pair's_order": {"agree": 6, "disagree": 0}, "mean_difference": 0.805, "mean_absolute_difference_as_percent_of_the_mean_size": 10.8, "mean_absolute_difference_in_changes_between_members_as_percent_of_their_mean_size": 21.6}, "B2GP-PLYP-D3(BJ) against ωB97M-V": {"on_each_member's_sign": {"agree": 4, "disagree": 0}, "on_each_pair's_order": {"agree": 6, "disagree": 0}, "mean_difference": 1.78, "mean_absolute_difference_as_percent_of_the_mean_size": 23.8, "mean_absolute_difference_in_changes_between_members_as_percent_of_their_mean_size": 99.7}, "CCSD(T) against ωB97M-V": {"on_each_member's_sign": {"agree": 2, "disagree": 0}, "on_each_pair's_order": {"agree": 1, "disagree": 0}, "mean_difference": 0.595, "mean_absolute_difference_as_percent_of_the_mean_size": 8.4, "mean_absolute_difference_in_changes_between_members_as_percent_of_their_mean_size": 17.6}}}, {"quantity": "the adiabatic electron affinity, in eV", "methods_and_checks": ["Single points in PySCF, in a triple-zeta basis with diffuse functions (quadruple zeta for CCSD(T)), on ωB97X-D3(BJ) structures, with a shared spin–orbit shift and, unless the value is vertical, zero-point energy. A member may never have been made. Each ion has the lowest form that any start reached. Other isomers weren't searched for, and may lie lower. The check that follows covers only the members that are marked as within it. On 36 measured adiabatic electron affinities of transition metals' compounds (mostly oxides and carbonyls, with only two halides), ωB97M-V is off by a mean of 0.20 eV (9.8%), which passes the limit of 12% that was set beforehand, as do its trends."], "members": [{"member": "Ni(PF3)", "note": "In CCSD(T) the vertical affinity is above the adiabatic one, by up to 0.11 eV in electronic energy, which a method's own lowest structures and states couldn't give. These are single points on ωB97X-D3(BJ)'s, so at least one of the two values is poor there. In the reference determinant of CCSD(T), Ni(PF3)⁻ is a mixture of spins (⟨S²⟩ is 1.22, against 0.75 for a pure doublet), which makes CCSD(T) less sure.", "ωB97M-V": 0.66, "PBE0-D3(BJ)": 0.83, "r²SCAN-D4": 1.05, "B2GP-PLYP-D3(BJ)": 1.06, "CCSD(T)": 0.67}, {"member": "Ni(CO)(PF3)", "note": "The double hybrid lies 1.48 eV outside the other functionals' range for this value. Either side may be wrong, as where one determinant describes a species badly. In the reference determinant of CCSD(T), Ni(CO)(PF3)⁻ is a mixture of spins (⟨S²⟩ is 0.96, against 0.75 for a pure doublet), which makes CCSD(T) and B2GP-PLYP-D3(BJ) less sure.", "ωB97M-V": 0.64, "PBE0-D3(BJ)": 0.81, "r²SCAN-D4": 0.94, "B2GP-PLYP-D3(BJ)": -0.85, "CCSD(T)": 0.63}, {"member": "Ni(CO)2(PF3)", "ωB97M-V": 1.17, "PBE0-D3(BJ)": 1.42, "r²SCAN-D4": 1.65, "B2GP-PLYP-D3(BJ)": 1.33}, {"member": "Ni(CO)3(PF3)", "ωB97M-V": 0.13, "PBE0-D3(BJ)": 0.41, "r²SCAN-D4": 0.6, "B2GP-PLYP-D3(BJ)": 0.03}], "agreement": {"margin": 0.05, "all methods": {"on_each_member's_sign": {"agree": 2, "disagree": 1, "too_close_to_tell": 1}, "on_each_pair's_order": {"agree": 4, "disagree": 1, "too_close_to_tell": 1}}, "PBE0-D3(BJ) against ωB97M-V": {"on_each_member's_sign": {"agree": 4, "disagree": 0}, "on_each_pair's_order": {"agree": 5, "disagree": 0, "too_close_to_tell": 1}, "mean_difference": 0.217, "mean_absolute_difference_as_percent_of_the_mean_size": 33.5, "mean_absolute_difference_in_changes_between_members_as_percent_of_their_mean_size": 13.1}, "r²SCAN-D4 against ωB97M-V": {"on_each_member's_sign": {"agree": 4, "disagree": 0}, "on_each_pair's_order": {"agree": 5, "disagree": 0, "too_close_to_tell": 1}, "mean_difference": 0.41, "mean_absolute_difference_as_percent_of_the_mean_size": 63.1, "mean_absolute_difference_in_changes_between_members_as_percent_of_their_mean_size": 19.7}, "B2GP-PLYP-D3(BJ) against ωB97M-V": {"on_each_member's_sign": {"agree": 2, "disagree": 1, "too_close_to_tell": 1}, "on_each_pair's_order": {"agree": 4, "disagree": 1, "too_close_to_tell": 1}, "mean_difference": -0.257, "mean_absolute_difference_as_percent_of_the_mean_size": 82.7, "mean_absolute_difference_in_changes_between_members_as_percent_of_their_mean_size": 188.9}, "CCSD(T) against ωB97M-V": {"on_each_member's_sign": {"agree": 2, "disagree": 0}, "on_each_pair's_order": {"agree": 0, "disagree": 0, "too_close_to_tell": 1}, "mean_difference": 0.0, "mean_absolute_difference_as_percent_of_the_mean_size": 1.5, "mean_absolute_difference_in_changes_between_members_as_percent_of_their_mean_size": null}}}, {"quantity": "the peak of the total cross section for ionisation by electrons, in Å²", "methods_and_checks": ["The binary-encounter-Bethe (BEB) model, on PySCF's Hartree–Fock orbitals with its threshold moved to DFT's ionisation energy, or on G₀W₀'s levels from ωB97X-D3(BJ). Both have core potentials beyond Ne. On 1 measured peak cross section of a transition metal's compound, BEB on Hartree–Fock's levels is off by 0.30 Å² (2.0%), but that is too few to judge."], "members": [{"member": "Ni(PF3)", "BEB on Hartree–Fock's levels": 9.22, "BEB on G₀W₀'s levels": 11.6}, {"member": "Ni(CO)(PF3)", "BEB on Hartree–Fock's levels": 11.2, "BEB on G₀W₀'s levels": 13.8}, {"member": "Ni(CO)2(PF3)", "BEB on Hartree–Fock's levels": 13.1, "BEB on G₀W₀'s levels": 16.0}, {"member": "Ni(CO)3(PF3)", "BEB on Hartree–Fock's levels": 15.0, "BEB on G₀W₀'s levels": 18.4}], "agreement": {"BEB on G₀W₀'s levels against BEB on Hartree–Fock's levels": {"on_each_member's_sign": {"agree": 4, "disagree": 0}, "on_each_pair's_order": {"agree": 6, "disagree": 0}, "mean_difference": 2.82, "mean_absolute_difference_as_percent_of_the_mean_size": 23.2, "mean_absolute_difference_in_changes_between_members_as_percent_of_their_mean_size": 17.5}}}, {"quantity": "the mean static electronic polarisability, in Å³", "methods_and_checks": ["ωB97M-V without its VV10 term, in PySCF, with all electrons in x2c-TZVPPall and diffuse functions. The polarisability is the electronic part alone, from the dipole in small static fields. The check that follows covers only the members that are marked as within it. On 16 measured polarisabilities (of hydrides, halides, three metallocenes and OsO4), ωB97M-V is off by a mean of 0.31 Å³ (3.6%), which passes the limit of 6% that was set beforehand, as do its trends."], "members": [{"member": "Ni(PF3)", "ωB97M-V": 8.01}, {"member": "Ni(CO)(PF3)", "ωB97M-V": 10.5}, {"member": "Ni(CO)2(PF3)", "ωB97M-V": 12.3}, {"member": "Ni(CO)3(PF3)", "ωB97M-V": 14.2}]}]}